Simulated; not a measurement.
{"formula": "Ca5Sb3F", "space_group": "I4/mcm", "property": "spin–orbit splittings at the band edges", "method": {"name": "r²SCAN with spin–orbit coupling", "program": "dft", "known_error": "In our tests on 11 semiconductors with no atom heavier than tellurium, r²SCAN's split-off energies were typically 5% under the measured ones (in Carrier and Wei, arXiv:cond-mat/0403409), while its gaps are usually too narrow, and its spin splittings have had only one test against measurement (Sakano et al., arXiv:1205.3005)."}, "notes": ["The bands, and so the gap, were made self-consistent with spin–orbit coupling, with no atom moved.", "The crystal has an inversion, which with time reversal keeps every level twofold, so no band's spins are split.", "Coordinates of k are in the reciprocal axes of the conventional cell.", "The remaining notes are on the crystal's structure and ground state.", "Without spin–orbit coupling, a narrow gap in r²SCAN+rVV10 of a compound of Sb, Te, Hg or Tl can be too wide as well as too narrow.", "With spin–orbit coupling a gap in r²SCAN+rVV10 is usually too narrow, so it needn't be nearer the real one than the gap without."], "caution": "Some of these results are doubtful; see the notes after them.", "structure": {"cell": {"a": 8.442, "c": 13.827}, "sites": [["Ca", "4c", 0, 0, 0], ["Ca", "16l", 0.148, 0.648, 0.1411], ["Sb", "4a", 0, 0, 0.25], ["Sb", "8h", 0.3438, 0.8438, 0], ["F", "4b", 0, 0.5, 0.25]], "relaxed_in": "r²SCAN+rVV10", "starting_structure": "a guess, made by putting other elements into another crystal's structure, and relaxing or resizing it with learned potentials"}, "values": {"r²SCAN_gap_without_the_coupling_eV": 0.81, "r²SCAN_gap_with_the_coupling_eV": 0.64, "valence_top_at": "Γ", "conduction_bottom_at": "zone-boundary point k = (0.5, 0.5, 0)", "valence_spin_splitting_meV": 0, "valence_spin_splitting_coefficient_α_eV_Å": 0, "conduction_spin_splitting_meV": 0, "conduction_spin_splitting_coefficient_α_eV_Å": 0}, "ground_state": {"method": "r²SCAN+rVV10", "program": "dft", "energy_above_hull_meV_per_atom": 0, "magnetic_order": "none"}, "notes_on_the_results": {"notes": ["Without the coupling, the valence edge at Γ has three levels within 663 meV. With it, the second pair of levels there lies 279 meV lower than the first, and the third 904 meV lower. The closest fit to one threefold level has a split-off energy of 468 meV. That doesn't count as a value, since levels so far apart may be unrelated, and fit by chance.", "Without the coupling, the conduction edge isn't a threefold level that lies clear of the other bands, so it gets no split-off energy."]}, "run_times": {"this_property": ["r²SCAN single point, 2 runs (18 atoms): 14 s (3×3×3 k-mesh) and 22 s (75 k-points) on 4 vCPUs (AMD EPYC).", "r²SCAN single point with band energies, 2 runs (18 atoms, 75 k-points): 12 s (bands at 20 k-points) and 18 s (bands at 50 k-points) on 16 vCPUs (AMD EPYC).", "r²SCAN+SOC single point with band energies (18 atoms, 32 k-points, with a search for the band edges over many further k-points): 42 s on 16 vCPUs (AMD EPYC).", "Together these used 22 vCPU-minutes."]}}